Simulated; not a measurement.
{"formula": "NiPd2Zn3", "space_group": "P4/mmm", "property": "phonon-limited electrical resistivity", "method": {"name": "Harmonic phonons and their coupling to the electrons by linear response in r²SCAN, without spin–orbit coupling, and then the Boltzmann equation, whose result our own script scales to the converged plasma energy", "program": "dft", "known_error": "In our tests it gave 0.35 to 1.6 times the measured resistivities of 37 compounds, and typically 0.85 times."}, "notes": ["Ni and Pd are ordered here on sites with like surroundings, over which a real sample may mix them at random. The resistivity is the ordered model's. Scattering by disorder is left out, and can far outweigh the phonons', so the disordered alloy's may be many times higher.", "The mesh of phonons stands for a supercell 11 Å wide. The electrons' smearing of 0.4 eV, with which the phonons were calculated, can hide a weak charge-density wave. For the sums over the Fermi surface, the phonons and their coupling were interpolated onto a much denser mesh.", "The resistivity that is given without an axis is the inverse of the conductivity's mean over directions, the mean free path is a mean too, and the plasma energy a root mean square.", "In our tests on 20 superconductors, λ in r²SCAN was typically 1.5 times the value inferred from experiment."], "caution": "Some of these results are doubtful; see the notes after them.", "structure": {"cell": {"a": 2.847, "c": 9.735}, "sites": [["Ni", "1a", 0, 0, 0], ["Pd", "2g", 0, 0, 0.325], ["Zn", "1d", 0.5, 0.5, 0.5], ["Zn", "2h", 0.5, 0.5, 0.1504]], "relaxed_in": "r²SCAN", "starting_structure": "a calculated one from the Alexandria database"}, "values": {"resistivity_300K_microohm_cm": 5.9, "resistivity_by_axis_300K_microohm_cm": {"a": 6.7, "c": 4.8}, "resistivity_rise_300K_percent_per_K": 0.35, "resistivity_77K_microohm_cm": 1.0, "resistivity_of_8nm_wire_along_best_of_three_axes_300K_microohm_cm": 16, "current_weighted_mean_free_path_300K_nm": 22, "drude_lifetime_300K_fs": 20, "electronic_thermal_conductivity_by_wiedemann_franz_300K_W_per_m_K": 120, "plasma_energy_eV": 6.5, "plasma_energy_by_axis_eV": {"a": 5.9, "c": 7.5}, "root_mean_square_fermi_speed_1e6_m_per_s": 0.75, "states_of_both_spins_at_fermi_level_per_eV_per_atom": 0.37, "electron_phonon_coupling_lambda": 0.21, "transport_electron_phonon_coupling": 0.23, "phonon_energy_below_which_half_of_the_transport_coupling_lies_meV": 14, "phonon_energy_below_which_half_of_the_resistivity_at_77K_lies_meV": 12}, "ground_state": {"method": "r²SCAN", "program": "dft", "energy_above_hull_meV_per_atom": 16, "magnetic_order": "none"}, "notes_on_the_results": {"notes": ["The values aren't for the structure given, but for the one to which it relaxes again in r²SCAN, where its volume is the same and its cell's proportions change by 3%.", "The density of states is averaged over much less than 0.1 eV, and a mean over that range differs from it.", "In μΩ cm, the resistivity is 1207 times the transport coupling, λ_tr, over the square of the plasma energy in eV, times 0.97 for how fully 300 K excites the phonons, and times 0.93 for the rest: the current favours the states that scatter least, and the bands change within kT of the Fermi level. The rise with temperature and the value at 77 K are by Ziman's formula, which at 77 K lay 10 to 80% above the full Boltzmann equation in our tests.", "The wire is a square one along c, the best of three directions at right angles, whose walls scatter every electron diffusely. Wires in other directions may differ: in our two tests on cubic metals, they gave up to 7% more in NiAl, and about twice as much in ReO₃.", "The mean free path isn't scaled to the converged plasma energy, and its convergence with the mesh for the Fermi surface wasn't checked. With an eighth of the points on the mesh for the Fermi surface, the resistivity comes out 2% lower, and changes by up to 2% along single directions, and the wire's differs by 1%. The full mesh's density of states is within 3% of the converged one. The phonons' own mesh wasn't refined. At q = (0, 0, 0.5), q = (0.5, 0, 0.5) and q = (0.5, 0.5, 0.5) in the reciprocal axes of the cell that is given, where a distortion would double the primitive cell, the phonons are merely interpolated, so an instability there could be missed."]}, "run_times": {"this_property": ["r²SCAN single point, 2 runs (6 atoms): 4 s (128 k-points) and 16 s (1,152 k-points) on 4 vCPUs (Intel Xeon).", "r²SCAN relaxation (6 atoms, 486 k-points, 7 steps): 21 s on 4 vCPUs (Intel Xeon).", "r²SCAN DFPT electron–phonon coupling with its ground state, Boltzmann resistivity and Eliashberg equations (6 atoms, 432 k-points, 16-point q-mesh, 8,192-point fine k- and q-mesh): 18 min on 60 vCPUs (Intel Xeon).", "Together these used 18 vCPU-hours."]}}